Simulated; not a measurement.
{"material": "amorphous Zr₀.₆Pr₀.₄O₁.₈ on monolayer WSe₂", "family": "amorphous insulators on monolayer channels", "design": {"channel": "WSe2", "host": "Zr", "guest": "Pr", "share": 0.4, "nitrogen": 0}, "what": "one periodic stack of amorphous Zr₀.₆Pr₀.₄O₁.₈ and monolayer WSe₂, with two interfaces", "formula": "Pr16W12Zr24H8O76Se24", "method": "A stack is periodic, with one perfect trigonal prismatic sheet of 12 formula units between the two faces of a film of the insulator. The film was melted and quenched alone by the learned potential PET-MAD, with every mass set to 25 u, and four hydrogens on each face, which extra anions balance (two H₂O in an oxide). Restraints kept it within 21 Å, the anions apart, and each hydrogen on an anion near its face. That potential, with D3's dispersion, laid the sheet on the film and set the stack's height. Then r²SCAN+rVV10 relaxed its atoms for up to about eight steps at Γ, and r²SCAN at one other k-point lined up the sheet and the film's middle by the potentials at their atoms. The insulator's edges are medians over 6 cells of the glass alone, which PET-MAD quenched and r²SCAN relaxed. They are from PBE0 with 1/ε∞ of exact exchange, in one snapshot of PET-MAD's zero-point and 300 K vibrations. The sheet is cut from the 2H crystal, as r²SCAN+rVV10 relaxes that. Its edges are the free sheet's in HSE06, each moved as spin–orbit coupling moves r²SCAN's. The code is our DFT code, but for the crystal, the spin–orbit shifts and the glass's ε∞, which are VASP's.", "check_against_measurements": {"summary": "This method failed its check, against 20 barriers for holes by photoemission on MoS₂ and WS₂ of one or more layers. A change of insulator was 1.31 eV off (root mean square), where 0.5 was allowed and predicting no change gives 1.28. The values were 1.0 eV off, and the worst, one each of TiO₂ and ZnO, 2.5 eV. Three changes of channel on silica were 0.95 eV off, against 0.57. Six conduction edges by internal photoemission were from 0.4 eV too low to 1.4 eV too high. These figures are from before hydrogen was tethered to the anions in the melt. The channel's gap, which the barrier for electrons subtracts, is unchecked, as are the density, the permittivity and the bonds.", "properties": {}}, "known_limit": "Where our DFT code holds a lanthanide's 4f shell in the core, it uses pslibrary's PAW files with an added f projector. That projector was set by agreement with VASP, so a repeat in VASP isn't wholly independent.", "caveats": ["The barriers rest on the dipoles of the film's faces, which the potential and the assumed amount of hydrogen set, and the standard errors leave that out. The potential feels no long-range field, and nothing keeps a film unpolarised. So a stack's barriers are for the film's middle, between faces whose own can differ by 2 eV. An insulator that is grown on a sheet may meet it quite differently, and its screening of the sheet's gap isn't included.", "A stack has a gap if r²SCAN gives it over 0.3 eV at its one k-point. The others are averaged in, and the mean is unsound if they are the majority.", "The learned potential treated Pr as La. DFT has Pr with its 4f shell in the core, so the edges leave out any 4f levels.", "By our own rule, a cell is partly crystallised if its cations' strongest Bragg peak is over half a perfect crystal's. Glassy ones have 0.15 to 0.4 of it, and some lie between.", "The hybrid's gaps of these glasses can miss those of real films by about 2 eV either way. Silica's is 9.9 eV against a measured 8.9 (Afanas'ev and Stesmans, 2000).", "The quick quench leaves defects in some films, such as molecules of water, or silicon with under four anions."], "this_stack": {"electron_barrier_ev": 2.419, "hole_barrier_ev": 1.435, "r2scan_gap_at_one_k_point_ev": 2.24}, "mean_of_all_stacks": {"electron_barrier_ev": 2.228, "hole_barrier_ev": 1.626, "percent_with_a_gap": 100.0}, "partly_crystallised": false, "strongest_bragg_peak_of_the_cations": 0.233, "closest_pair_across_without_hydrogen": {"atoms": "Se–O", "angstrom": 3.11}, "hydrogens_on_no_anion": 0, "oxygens_with_two_or_more_hydrogens": 0, "quench_ps": 14.7, "structure_from_learned_potential": {"lattice_angstrom": [[11.424, 0.0, 0.0], [-5.712, 9.894, 0.0], [0.0, 0.0, 25.881]], "sites_fractional": [["W", 0.1545, 0.6483, 0.0568], ["Se", 0.8202, 0.3129, 0.9934], ["Se", 0.8208, 0.315, 0.1218], ["W", 0.3196, 0.9803, 0.0579], ["Se", 0.9867, 0.6476, 0.9925], ["Se", 0.9881, 0.6483, 0.1205], ["W", 0.1498, 0.144, 0.0594], ["Se", 0.8189, 0.8146, 0.9933], ["Se", 0.8209, 0.8142, 0.1221], ["W", 0.3202, 0.4823, 0.0593], ["Se", 0.9865, 0.1462, 0.9939], ["Se", 0.9853, 0.1477, 0.1233], ["W", 0.4843, 0.8127, 0.0584], ["Se", 0.1543, 0.4796, 0.9935], ["Se", 0.1522, 0.4818, 0.1222], ["W", 0.4893, 0.3134, 0.0594], ["Se", 0.153, 0.9815, 0.9936], ["Se", 0.1523, 0.9781, 0.1227], ["W", 0.6537, 0.6476, 0.0582], ["Se", 0.3191, 0.3109, 0.9985], ["Se", 0.3199, 0.3135, 0.1232], ["W", 0.821, 0.9811, 0.0585], ["Se", 0.4866, 0.6468, 0.9943], ["Se", 0.4877, 0.6484, 0.1231], ["W", 0.6528, 0.1486, 0.0583], ["Se", 0.3209, 0.8154, 0.9927], ["Se", 0.3185, 0.8133, 0.1222], ["W", 0.8207, 0.4807, 0.0571], ["Se", 0.4867, 0.1478, 0.9936], ["Se", 0.4861, 0.1457, 0.1231], ["W", 0.9866, 0.8143, 0.0571], ["Se", 0.6522, 0.48, 0.9939], ["Se", 0.6561, 0.4821, 0.1225], ["W", 0.9868, 0.3134, 0.0579], ["Se", 0.6522, 0.9808, 0.996], ["Se", 0.6528, 0.9807, 0.1223], ["O", 0.7256, 0.1517, 0.3697], ["O", 0.6828, 0.0968, 0.4864], ["O", 0.8841, 0.1205, 0.655], ["O", 0.7435, 0.7914, 0.5281], ["O", 0.7358, 0.6228, 0.4208], ["Pr", 0.6915, 0.7992, 0.8289], ["Pr", 0.9891, 0.3801, 0.8009], ["O", 0.222, 0.1657, 0.8709], ["Zr", 0.4694, 0.882, 0.592], ["Pr", 0.199, 0.9771, 0.6963], ["Zr", 0.9907, 0.5477, 0.4686], ["O", 0.3139, 0.6954, 0.6013], ["Zr", 0.3491, 0.2344, 0.3315], ["O", 0.9264, 0.338, 0.5046], ["Zr", 0.6774, 0.9046, 0.4921], ["O", 0.68, 0.2562, 0.6621], ["Zr", 0.1984, 0.8566, 0.3681], ["Zr", 0.8419, 0.0635, 0.7308], ["O", 0.3245, 0.3528, 0.6795], ["O", 0.48, 0.7723, 0.5221], ["O", 0.2081, 0.3643, 0.816], ["O", 0.2666, 0.4882, 0.3918], ["O", 0.5994, 0.4417, 0.731], ["O", 0.7881, 0.6568, 0.8144], ["Zr", 0.6547, 0.3975, 0.7991], ["O", 0.5413, 0.2663, 0.3302], ["Zr", 0.5742, 0.1087, 0.7214], ["O", 0.3478, 0.5089, 0.4941], ["O", 0.1036, 0.8473, 0.8611], ["Zr", 0.122, 0.3743, 0.52], ["O", 0.1542, 0.5707, 0.5074], ["Zr", 0.8705, 0.7222, 0.3651], ["O", 0.7874, 0.7957, 0.3248], ["Zr", 0.0864, 0.1439, 0.8133], ["O", 0.5561, 0.7439, 0.6275], ["O", 0.2334, 0.4378, 0.5852], ["O", 0.9625, 0.4034, 0.6191], ["O", 0.625, 0.3029, 0.5544], ["Pr", 0.7718, 0.222, 0.5771], ["O", 0.7408, 0.9709, 0.8827], ["O", 0.0266, 0.7642, 0.7525], ["O", 0.0356, 0.7229, 0.3176], ["Zr", 0.9416, 0.5304, 0.296], ["O", 0.5404, 0.9449, 0.3176], ["O", 0.1137, 0.7042, 0.4232], ["Pr", 0.3385, 0.3952, 0.8857], ["O", 0.8343, 0.4533, 0.8561], ["O", 0.6343, 0.9577, 0.7544], ["O", 0.6793, 0.9837, 0.5704], ["O", 0.8432, 0.4825, 0.7598], ["O", 0.8569, 0.5669, 0.6537], ["Pr", 0.4003, 0.4664, 0.7549], ["O", 0.1434, 0.2689, 0.4609], ["O", 0.5943, 0.6781, 0.7496], ["O", 0.1173, 0.617, 0.8097], ["O", 0.1984, 0.0789, 0.7737], ["O", 0.5809, 0.2191, 0.4232], ["O", 0.2654, 0.1912, 0.4], ["O", 0.9617, 0.2012, 0.8573], ["O", 0.9761, 0.3934, 0.4066], ["Zr", 0.0525, 0.066, 0.429], ["Zr", 0.0882, 0.3532, 0.3597], ["Zr", 0.6307, 0.4161, 0.3961], ["O", 0.0012, 0.1522, 0.3659], ["O", 0.4633, 0.422, 0.3677], ["O", 0.9378, 0.622, 0.5273], ["O", 0.4479, 0.6271, 0.8494], ["Pr", 0.5038, 0.3273, 0.6371], ["Zr", 0.1417, 0.0906, 0.5618], ["O", 0.5021, 0.4071, 0.8337], ["Pr", 0.1075, 0.3211, 0.6599], ["O", 0.2297, 0.2997, 0.2956], ["O", 0.3753, 0.9457, 0.4111], ["Zr", 0.982, 0.6864, 0.8231], ["O", 0.8984, 0.9781, 0.7918], ["O", 0.0371, 0.1893, 0.5628], ["Pr", 0.8151, 0.9106, 0.6089], ["O", 0.796, 0.5115, 0.3432], ["Pr", 0.705, 0.5586, 0.5181], ["O", 0.5787, 0.8343, 0.4237], ["Pr", 0.7427, 0.9546, 0.3584], ["Pr", 0.3037, 0.0252, 0.8345], ["Pr", 0.7978, 0.6717, 0.7199], ["O", 0.0641, 0.4816, 0.7145], ["Zr", 0.3467, 0.3912, 0.435], ["Zr", 0.4198, 0.5967, 0.5707], ["Pr", 0.4502, 0.1512, 0.5036], ["O", 0.3335, 0.2035, 0.5721], ["O", 0.8651, 0.5016, 0.2277], ["O", 0.7984, 0.2229, 0.7403], ["Zr", 0.5167, 0.0858, 0.3603], ["O", 0.7847, 0.4318, 0.4505], ["O", 0.8555, 0.9894, 0.4448], ["O", 0.293, 0.7461, 0.3426], ["O", 0.3906, 0.9772, 0.5585], ["O", 0.0535, 0.444, 0.3003], ["O", 0.5407, 0.518, 0.581], ["O", 0.0437, 0.9012, 0.3893], ["O", 0.1736, 0.7691, 0.6706], ["O", 0.1335, 0.0229, 0.4916], ["O", 0.318, 0.9017, 0.7619], ["O", 0.5222, 0.9504, 0.6669], ["O", 0.3157, 0.0378, 0.3268], ["O", 0.5614, 0.1964, 0.7912], ["Pr", 0.0843, 0.6399, 0.5981], ["Zr", 0.2057, 0.7042, 0.7385], ["Zr", 0.5489, 0.7946, 0.7028], ["O", 0.0368, 0.2158, 0.7457], ["O", 0.7733, 0.871, 0.6945], ["Pr", 0.3453, 0.7089, 0.4412], ["O", 0.0555, 0.9599, 0.6191], ["O", 0.4238, 0.1301, 0.6899], ["O", 0.3562, 0.661, 0.7266], ["O", 0.5128, 0.3919, 0.4646], ["Zr", 0.8627, 0.4133, 0.6885], ["Zr", 0.7803, 0.2498, 0.4388], ["H", 0.2441, 0.6614, 0.3245], ["H", 0.2506, 0.361, 0.2671], ["H", 0.8017, 0.5047, 0.2041], ["H", 0.4539, 0.8592, 0.3174], ["H", 0.7004, 0.9887, 0.912], ["H", 0.821, 0.4359, 0.8927], ["H", 0.3849, 0.6595, 0.8457], ["H", 0.8761, 0.1203, 0.8688]]}, "structure_after_r2scan": {"lattice_angstrom": [[11.424, 0.0, 0.0], [-5.712, 9.894, 0.0], [0.0, 0.0, 25.881]], "sites_fractional": [["W", 0.1087, 0.616, 0.0599], ["Se", 0.7758, 0.282, 0.9957], ["Se", 0.7765, 0.2832, 0.1247], ["W", 0.2747, 0.9495, 0.0602], ["Se", 0.9425, 0.616, 0.995], ["Se", 0.9426, 0.6169, 0.1244], ["W", 0.106, 0.1136, 0.0606], ["Se", 0.775, 0.7832, 0.9952], ["Se", 0.7762, 0.7829, 0.1244], ["W", 0.2751, 0.4503, 0.0611], ["Se", 0.9412, 0.1148, 0.9951], ["Se", 0.941, 0.1153, 0.1251], ["W", 0.4413, 0.7827, 0.0606], ["Se", 0.1092, 0.4489, 0.9955], ["Se", 0.1077, 0.4496, 0.1251], ["W", 0.4431, 0.2825, 0.0608], ["Se", 0.1088, 0.9497, 0.995], ["Se", 0.1075, 0.9478, 0.1249], ["W", 0.6091, 0.6162, 0.0602], ["Se", 0.274, 0.2811, 0.998], ["Se", 0.2745, 0.2817, 0.1251], ["W", 0.7754, 0.9496, 0.0601], ["Se", 0.4419, 0.616, 0.996], ["Se", 0.4428, 0.6166, 0.1252], ["W", 0.6084, 0.1162, 0.0606], ["Se", 0.2757, 0.7833, 0.9955], ["Se", 0.2744, 0.7825, 0.1248], ["W", 0.7764, 0.4498, 0.06], ["Se", 0.4421, 0.1161, 0.9958], ["Se", 0.4417, 0.1155, 0.1252], ["W", 0.9423, 0.7826, 0.0595], ["Se", 0.6086, 0.4492, 0.9956], ["Se", 0.6102, 0.45, 0.1248], ["W", 0.9427, 0.2819, 0.0601], ["Se", 0.6078, 0.9496, 0.9966], ["Se", 0.6087, 0.9494, 0.1251], ["O", 0.7439, 0.1718, 0.3665], ["O", 0.7265, 0.1157, 0.4806], ["O", 0.8992, 0.1177, 0.6558], ["O", 0.766, 0.801, 0.5288], ["O", 0.7518, 0.643, 0.4201], ["Pr", 0.6995, 0.8048, 0.8252], ["Pr", 0.9918, 0.3822, 0.7956], ["O", 0.2267, 0.1669, 0.8697], ["Zr", 0.5011, 0.9009, 0.591], ["Pr", 0.2001, 0.975, 0.6936], ["Zr", 0.0094, 0.5743, 0.4713], ["O", 0.338, 0.724, 0.6002], ["Zr", 0.3681, 0.2497, 0.3308], ["O", 0.9513, 0.3647, 0.4959], ["Zr", 0.7015, 0.9145, 0.4918], ["O", 0.6777, 0.2496, 0.6569], ["Zr", 0.216, 0.8728, 0.3697], ["Zr", 0.8476, 0.0646, 0.7304], ["O", 0.3307, 0.3621, 0.6749], ["O", 0.5012, 0.7811, 0.5221], ["O", 0.2179, 0.3725, 0.8155], ["O", 0.2886, 0.515, 0.3942], ["O", 0.5994, 0.4335, 0.7307], ["O", 0.7933, 0.6564, 0.8145], ["Zr", 0.6592, 0.3942, 0.7985], ["O", 0.5592, 0.2824, 0.3311], ["Zr", 0.5707, 0.1078, 0.7185], ["O", 0.3536, 0.5058, 0.4987], ["O", 0.1174, 0.8449, 0.8592], ["Zr", 0.1389, 0.3907, 0.5176], ["O", 0.1763, 0.5908, 0.506], ["Zr", 0.8839, 0.7378, 0.3628], ["O", 0.8077, 0.8182, 0.3225], ["Zr", 0.0945, 0.1529, 0.8124], ["O", 0.574, 0.7563, 0.6267], ["O", 0.2268, 0.4707, 0.5877], ["O", 0.9536, 0.3925, 0.616], ["O", 0.6387, 0.3283, 0.5491], ["Pr", 0.7679, 0.231, 0.5686], ["O", 0.7412, 0.9542, 0.8916], ["O", 0.0318, 0.7712, 0.7505], ["O", 0.0535, 0.7241, 0.3247], ["Zr", 0.9706, 0.5248, 0.3137], ["O", 0.56, 0.96, 0.3188], ["O", 0.1407, 0.7313, 0.4284], ["Pr", 0.3482, 0.3987, 0.8842], ["O", 0.8414, 0.4467, 0.8527], ["O", 0.6439, 0.9467, 0.7582], ["O", 0.7079, 0.9986, 0.5682], ["O", 0.8486, 0.4829, 0.7571], ["O", 0.829, 0.5479, 0.6518], ["Pr", 0.4042, 0.4618, 0.7527], ["O", 0.1505, 0.2902, 0.4521], ["O", 0.5971, 0.671, 0.7485], ["O", 0.1223, 0.6172, 0.8047], ["O", 0.2025, 0.0903, 0.769], ["O", 0.6019, 0.2381, 0.424], ["O", 0.2872, 0.2102, 0.3999], ["O", 0.9701, 0.2134, 0.858], ["O", 0.9801, 0.423, 0.3872], ["Zr", 0.0701, 0.0807, 0.4266], ["Zr", 0.1159, 0.3682, 0.3597], ["Zr", 0.6496, 0.438, 0.3955], ["O", 0.0109, 0.1631, 0.3656], ["O", 0.4791, 0.439, 0.3669], ["O", 0.9572, 0.6346, 0.5328], ["O", 0.4616, 0.6329, 0.8516], ["Pr", 0.5188, 0.3394, 0.635], ["Zr", 0.1567, 0.1029, 0.5613], ["O", 0.5082, 0.4028, 0.8342], ["Pr", 0.1084, 0.3208, 0.6578], ["O", 0.2411, 0.3129, 0.2992], ["O", 0.396, 0.966, 0.4135], ["Zr", 0.9903, 0.6894, 0.8203], ["O", 0.9081, 0.9885, 0.7932], ["O", 0.064, 0.2111, 0.5607], ["Pr", 0.8281, 0.9127, 0.611], ["O", 0.8036, 0.5308, 0.3417], ["Pr", 0.7178, 0.5661, 0.5193], ["O", 0.5981, 0.849, 0.4239], ["Pr", 0.7595, 0.9717, 0.3604], ["Pr", 0.3107, 0.0328, 0.8273], ["Pr", 0.7991, 0.6655, 0.7201], ["O", 0.0669, 0.4846, 0.7071], ["Zr", 0.363, 0.4083, 0.4338], ["Zr", 0.4289, 0.6072, 0.572], ["Pr", 0.4517, 0.1701, 0.4984], ["O", 0.3462, 0.2133, 0.5728], ["O", 0.896, 0.483, 0.2419], ["O", 0.7959, 0.2205, 0.7375], ["Zr", 0.5355, 0.1023, 0.361], ["O", 0.8062, 0.4568, 0.4495], ["O", 0.8755, 0.987, 0.4435], ["O", 0.3135, 0.7644, 0.3452], ["O", 0.4615, 0.0264, 0.5558], ["O", 0.1074, 0.4682, 0.2996], ["O", 0.5487, 0.5278, 0.5812], ["O", 0.0625, 0.9175, 0.3875], ["O", 0.1712, 0.7664, 0.6677], ["O", 0.173, 0.0568, 0.489], ["O", 0.3283, 0.9039, 0.7563], ["O", 0.5391, 0.9548, 0.6683], ["O", 0.3342, 0.0525, 0.3277], ["O", 0.5583, 0.1912, 0.7911], ["Pr", 0.1037, 0.6233, 0.5984], ["Zr", 0.2115, 0.7037, 0.7346], ["Zr", 0.5577, 0.7933, 0.7033], ["O", 0.0411, 0.2257, 0.7456], ["O", 0.7845, 0.868, 0.6971], ["Pr", 0.3643, 0.7309, 0.4411], ["O", 0.0675, 0.9736, 0.6188], ["O", 0.4257, 0.1326, 0.6876], ["O", 0.3616, 0.6594, 0.724], ["O", 0.528, 0.41, 0.4641], ["Zr", 0.8566, 0.4065, 0.6844], ["Zr", 0.8009, 0.2729, 0.4343], ["H", 0.2673, 0.681, 0.3259], ["H", 0.2533, 0.3747, 0.2714], ["H", 0.8273, 0.5023, 0.2305], ["H", 0.4732, 0.8747, 0.3193], ["H", 0.689, 0.9913, 0.9057], ["H", 0.8283, 0.4244, 0.889], ["H", 0.3969, 0.6617, 0.8445], ["H", 0.8892, 0.1337, 0.8712]]}, "definitions": "The barrier for holes is the channel's valence edge less the insulator's, and that for electrons is the insulator's conduction edge less the channel's. By our own rule, the glass's valence edge passes over one filled level for every 20 anions, which in oxides usually puts it 0.2 to 0.7 eV under the highest, and with nitrogen can put it further. Its conduction edge passes over up to as many empty levels that are spread over fewer than ten atoms.", "run_times": ["r²SCAN and HSE06 on the channel in our DFT code, 2 runs (3 to 12 atoms): 24 to 45 s each on 16 vCPUs (AMD EPYC, Intel Xeon).", "melt, quench and vibrations of the glass with PET-MAD, 6 runs (98 atoms): 1,494 to 2,670 s each on 4 vCPUs (AMD EPYC).", "r²SCAN relaxation of the glass in our DFT code, 6 runs (98 atoms): 124 to 771 s each on 16 vCPUs (AMD EPYC, Intel Xeon).", "levels of the glass in our DFT code, once with HSE06 and twice with dielectric-dependent PBE0, 6 runs (98 atoms): 216 to 422 s each on 16 vCPUs (AMD EPYC, Intel Xeon).", "melt and quench of the film with PET-MAD, 16 runs (124 atoms): 1,286 to 2,872 s each on 4 vCPUs (AMD EPYC, Intel Xeon).", "relaxation of the sheet on the film with PET-MAD and D3, 16 runs (160 atoms): 384 to 839 s each on 4 vCPUs (AMD EPYC).", "r²SCAN+rVV10 relaxation of the stack in our DFT code, 16 runs (160 atoms): 88 to 340 s each on 16 vCPUs (AMD EPYC, Intel Xeon)."]}